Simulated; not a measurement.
{"property": "local vibrational modes of a defect", "host": "bulk hexagonal BN", "formula": "BN", "defect": "Al on a site of B paired with C on a site of B", "symbol": "Al_B–C_B", "charge": "0", "space_group_of_the_host": "P6_3/mmc", "series": ["Local modes of C on a site of B paired with another defect, in bulk hexagonal BN", "Local modes of Al_B–C_B in bulk hexagonal BN, by charge", "Local modes of Al_B–C_B(0) across hosts"], "method": "Every value is calculated by DFT, and not measured, in the plane-wave PAW program VASP 6.6.1, and is in the meta-GGA r²SCAN unless it's under another method's name. The cell has 96 sites, on the measured lattice (Wyckoff, Crystal Structures, volume 1, 1963), with one mean-value k-point, a cutoff of 500 eV and the PAW files Al, B_GW, C_GW_new and N_GW_new. Each run began with a rough one in PBEsol. The form and spin that it starts from were the lowest at this charge in HSE06, in a search of many sites, shapes and spins in our DFT code, on an earlier build, in which this charge is stable for some Fermi levels. That leaves out states whose carrier spreads into the host's bands. Such a search misses a lower form in about 4% of cases. r²SCAN relaxed that start, and moved the light atom (C#1) by ±0.02 Å along three axes. The other force constants began as the perfect supercell's in r²SCAN, with guessed springs for new bonds. Those that a local mode needs were then calculated, by further moves along it, until at least 95% of it lay along calculated moves. That analysis is by our own code. To compare methods, the screened hybrid HSE06 and the GGAs PBEsol and RPBE were each set to relax the defect in that cell, and to move one light atom there along its stiffest axis. All keep that one lattice. Each method's own would change its values. There is no dispersion term, spin–orbit coupling, temperature or zero-point expansion of the lattice.", "lab_check": "For modes of heavier atoms, r²SCAN passed a check against 45 measured lines in semiconductors, with none in an oxide. It found no mode for one. Its harmonic values of the rest were 2.0% off on average and 9% at worst, and its changes between defects in one host were 8% off, with the right sign in 269 of the 270 that were over 3%. HSE06 was about 2% off, and PBEsol and RPBE 3 to 4% too low. Over both H and heavier atoms, 45 isotope shifts were 4.6% off. Most of the measured lines were read in abstracts, reviews and tables, and no mode in a gap of the host's bands was among them.", "known_error": "In 95 defects in oxides, nitrides and other crystals with wide gaps, a cell of about twice this size changed local modes by 0.5% on average and 2.6% at most, but for one that relaxed otherwise. A 2×2×2 k-mesh changed those of about 120 defects by 0.2% on average and 3% at most. Harder PAW files at 950 eV changed 115 defects' modes by 0.5% on average and 7% at most. Moving every atom changed three defects' by at most 0.2%. A mode near a band's edge can count as local in one cell and not in another, and one can be missed if it's weakly localised, above all in a gap, or if it lies mostly on a displaced neighbour. Under 1,000 cm⁻¹ HSE06's values, which come from its forces, are now and then rough. ", "definitions": "A local mode here lies outside the perfect crystal's phonon bands (over 1% above their top, or in a gap and 2.5% clear of them), and has at least 30% of its kinetic energy on the light atoms and their neighbours. The defect's other atoms may have modes of their own, which are given apart, and only where they were calculated and lie over 2% above the bands. The point group is that of the atoms within about 3 Å of the defect, to 0.05 Å. Modes that it makes degenerate are given as one, at their mean, since the cell's shape and its k-points can split them, and can lower the point group too. Wavenumbers are harmonic unless they're called anharmonic, and are for each element's commonest isotope. Whether a mode shows in infrared absorption or Raman scattering isn't calculated. A light atom's force constants and own wavenumbers are with every other atom held, along its three principal axes, and aren't lines of a spectrum. Its quartiles are those of the wavenumbers among which its kinetic energy along that axis is shared once all atoms move. Inside the host's bands these are rough, since they rest mostly on the perfect crystal's force constants, and are no sharp lines. A small v is a vacancy.", "structure_in_r²SCAN": {"shape": "One Al lies 0.96 Å from a 3-fold site of B, with 4 N at 1.75 to 2.07 Å. One C lies on a 3-fold site of B, with 3 N at 1.37 to 1.43 Å. Those two atoms are 2.73 Å apart.", "point_group": "C1", "atoms_Å": {"C#1": "0.000 0.000 0.000", "N#2": "-0.088 1.342 0.272", "N#3": "-1.210 -0.717 0.025", "N#4": "1.255 -0.680 0.110", "Al#5": "1.265 2.182 1.034"}, "largest_force_left_eV/Å": 0.007}, "electrons_in_r²SCAN": {"net_spin_μB": 1, "moments_in_the_atoms'_spheres_μB": {"C#1": 0.39}, "least_gap_within_one_spin_at_the_k_point_eV": 1.44, "energies_of_other_net_spins_above_it_unrelaxed_eV": {"3 μB": 4.87}}, "top_of_the_host's_phonon_bands_in_r²SCAN": "1541 cm⁻¹, from the force constants of a perfect cell of 168 sites. Those lack the long-range field of the longest longitudinal optical waves, which may lie higher, or in a gap. Without that field a gap among the optical bands can also close, and a mode in it then isn't listed.", "local_modes": "In r²SCAN none was found about C#1, whose motion is shared among the host's own modes, or only weakly localised.", "light_atoms_in_r²SCAN": [{"atom": "C#1", "neighbours_Å": {"N#2": 1.372, "N#3": 1.406, "N#4": 1.432}, "principal_axes": [{"axis": "-0.05 -0.99 -0.12", "force_constant_eV/Å²": 59.9, "own_wavenumber_cm⁻¹": 1165, "quartiles_cm⁻¹": [710, 1310, 1380]}, {"axis": "1.00 -0.06 0.03", "force_constant_eV/Å²": 52.2, "own_wavenumber_cm⁻¹": 1088, "quartiles_cm⁻¹": [680, 1240, 1270]}, {"axis": "-0.04 -0.11 0.99", "force_constant_eV/Å²": 4.36, "own_wavenumber_cm⁻¹": 314, "quartiles_cm⁻¹": [240, 370, 370]}]}], "own_wavenumber_of_C#1_along_its_stiffest_axis": {"by_method_cm⁻¹": {"r²SCAN": 1165, "HSE06": 1189, "PBEsol": 1195, "RPBE": 1181}, "methods'_range_as_%_of_their_mean": 2.5}, "bonds_by_method_Å": {"mean from C#1 to N#2 and N#3": {"r²SCAN": 1.389, "HSE06": 1.386, "PBEsol": 1.375, "RPBE": 1.382}}, "host_crystal": {"primitive_cell_Å": ["2.5040 0.0000 0.0000", "-1.2520 2.1685 0.0000", "0.0000 0.0000 6.6610"], "supercell_matrices": {"96 sites": [[3, 0, 1], [-3, 0, 1], [-2, -4, -1]]}}, "run_times": ["r²SCAN relaxation, force constants and local modes, in VASP, in the small cell (96 atoms): 1,690 s on 16 vCPUs (AMD EPYC).", "HSE06 relaxation and displacements, in VASP, in the small cell (96 atoms): 2,307 s on 32 vCPUs (AMD EPYC).", "PBEsol relaxation and displacements, in VASP, in the small cell (96 atoms): 610 s on 16 vCPUs (Intel Xeon).", "RPBE relaxation and displacements, in VASP, in the small cell (96 atoms): 664 s on 16 vCPUs (Intel Xeon).", "r²SCAN single point at another spin, in VASP, in the small cell (96 atoms): 130 s on 16 vCPUs (Intel Xeon)."]}